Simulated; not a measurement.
{"formula": "Ba2Pt6InAs", "space_group": "R-3m", "property": "relaxed structure and formation energy", "method": {"name": "r²SCAN", "program": "our DFT code", "known_error": "On alloys and other crystals with few anions or none in our tests, it missed measured formation enthalpies by 0.05 eV per atom and volumes by 1.5% on average. Its competing phases and elements may have used any of our builds. Put on one zero, their energies agreed within 0.13 meV per atom in nine of ten, but about one magnetic run in fifty ended in another state."}, "notes": ["A learned potential took the relaxation's first steps, and DFT finished it. No distortion of lower symmetry was looked for, except any that an order of spins or orbitals brings, so the crystal may be unstable against one.", "The values with spin–orbit coupling rest on a further run, with no atom moved. All the others leave it out. In our tests on six compounds, our DFT code and VASP differed by 0.01 eV per atom on average in the coupling's effect on the formation energy.", "The hull is built from a list of measured and predicted phases of these elements, in the same method. Most of those were relaxed by a learned potential and then loosely by DFT, which in a few left the potential's cell as it was.", "In our tests the cohesive energies of 22 transition metals missed by 0.4 eV per atom on average, and a compound carries its elements' errors in proportion.", "The states at the Fermi level are averaged over about 0.1 eV.", "Our list of phases has no other structure of this formula, so none was compared."], "values": {"formation_energy_eV_per_atom": -0.72, "energy_above_hull_meV_per_atom": 73, "cohesive_energy_eV_per_atom": 5.06, "band_gap_eV": 0.0, "states_at_fermi_level_per_eV_per_atom": 0.48, "unenhanced_sommerfeld_coefficient_mJ_per_K2_per_mol_of_atoms": 1.14, "density_g_per_cm3": 11.76, "volume_Å3_per_atom": 23.08, "magnetic_order": "none", "formation_energy_with_spin_orbit_eV_per_atom": -0.677, "band_gap_with_spin_orbit_eV": 0.0, "dimensions_of_bonding": 3, "is_polar": false, "nearest_neighbours_Å": {"Pt–As": 2.45, "Pt–In": 2.67, "Ba–Pt": 3.31}, "neighbours": {"Ba": "12 Pt (3 at 3.31, 6 at 3.65 and 3 at 3.76 Å), 1 As at 3.73 Å, 3 In at 3.97 Å and 3 Ba at 4.20 Å [3 more As at 4.44 Å]", "Pt": "1 As at 2.45 Å, 1 In at 2.67 Å, 4 Pt (2 at 2.72 and 2 at 2.79 Å) and 4 Ba (1 at 3.31, 2 at 3.65 and 1 at 3.76 Å)", "In": "6 Pt at 2.67 Å and 6 Ba at 3.97 Å [icosahedron]", "As": "6 Pt at 2.45 Å and 2 Ba at 3.73 Å"}, "lowest_mixture_of_other_formulas": [{"formula": "Ba2Pt8As", "space_group": "Amm2", "share_of_atoms": 0.33, "formation_energy_eV_per_atom": -0.677, "structure_is_by_analogy": true}, {"formula": "Pt3In2", "space_group": "P6_3/mmc", "share_of_atoms": 0.25, "formation_energy_eV_per_atom": -0.583, "structure_is_from": "the Materials Project"}, {"formula": "BaPt2", "space_group": "Fd-3m", "share_of_atoms": 0.21, "formation_energy_eV_per_atom": -0.863, "structure_is_from": "the Materials Project"}, {"formula": "BaPtAs", "space_group": "P2_13", "share_of_atoms": 0.21, "formation_energy_eV_per_atom": -1.157, "structure_is_from": "the Materials Project"}], "energy_above_that_mixture_meV_per_atom": 73}, "structure": {"cell": {"a": 6.738, "c": 17.609}, "sites": [["Ba", "6c", 0, 0, 0.2883], ["Pt", "18h", 0.1343, 0.8657, 0.1226], ["In", "3a", 0, 0, 0], ["As", "3b", 0, 0, 0.5]], "relaxed_in": "r²SCAN", "before_relaxation": {"source": "a calculated one from the Alexandria database", "space_group": "R-3m", "cell": {"a": 6.804, "c": 17.736}, "sites": [["Ba", "6c", 0, 0, 0.2885], ["Pt", "18h", 0.1341, 0.8659, 0.1231], ["In", "3a", 0, 0, 0], ["As", "3b", 0, 0, 0.5]]}}, "notes_on_the_results": {"notes": ["The formation energy is relative to bcc Ba, fcc Pt, tetragonal In and black As (not its usual form).", "No lower state came from starting with parallel spins."]}, "run_times": {"relaxation_and_ground_state": ["The learned potential PET-MAD, first guess at the structure, which DFT may not use (10 atoms): 12 s on 4 vCPUs (AMD EPYC).", "Our DFT code, r²SCAN single point, 5 runs (10 atoms): from 13 s (162 k-points, light settings) to 28 s (432 k-points) on 4 vCPUs (Intel Xeon), summing to 98 s.", "Our DFT code, r²SCAN relaxation (10 atoms, 6×6×6 k-mesh, 5 steps): 12 s on 16 vCPUs (Intel Xeon).", "Our DFT code, r²SCAN single point with band energies (10 atoms, 6×6×6 k-mesh, bands at 111 k-points): 20 s on 16 vCPUs (Intel Xeon).", "Our DFT code, r²SCAN single point with density of states (10 atoms, 108 k-points, 864-point k-mesh for the density of states): 9 s on 16 vCPUs (Intel Xeon).", "Our DFT code, r²SCAN+SOC single point with density of states (10 atoms, 108 k-points, 864-point k-mesh for the density of states): 21 s on 16 vCPUs (Intel Xeon).", "Together these used 24 vCPU-minutes."]}}